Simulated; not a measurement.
{"formula": "HgGa2Se4", "space_group": "I-4", "property": "Raman spectrum", "method": {"name": "harmonic modes at Γ, from force constants by displacements in r²SCAN+rVV10, and Born charges and Raman tensors by perturbation theory in r²SCAN, with Placzek's formula for a powder's areas at 532 nm and 300 K, off resonance", "program": "The DFT code, with our own scripts for the modes, their symmetries and their areas", "known_error": "In our tests on 40 insulators, half of 110 measured Raman lines were met within 1.4%, and nine in ten within 7%; the line of largest area was the one that is measured strongest in 8 of 10 crystals (whose spectra we took from memory), and no efficiency was set against a measured one."}, "notes": ["Strongest means of largest area. Widths aren't calculated, and a narrow line may stand taller.", "Only a few kinds of bond are examined in naming a mode's motion, so it may also stretch others.", "Stability away from Γ wasn't calculated.", "The values leave out spin–orbit coupling.", "The remaining notes are on the crystal's structure and ground state.", "The gap in r²SCAN+rVV10 is typically 20 to 30% too narrow, by our tests.", "With spin–orbit coupling a gap in r²SCAN+rVV10 is usually too narrow, so it needn't be nearer the real one than the gap without."], "caution": "Some of these results are doubtful; see the notes after them.", "structure": {"cell": {"a": 5.756, "c": 10.782}, "sites": [["Hg", "2a", 0, 0, 0], ["Ga", "2b", 0, 0, 0.5], ["Ga", "2c", 0, 0.5, 0.25], ["Se", "8g", 0.2227, 0.24, 0.64]], "relaxed_in": "r²SCAN+rVV10", "starting_structure": "a calculated one from the Materials Project"}, "values": {"lines_allowed_by_symmetry": 13, "strongest_line_cm-1": 140, "strongest_line_percent_of_area": 59, "strongest_line_efficiency_1e-9_per_cm_per_sr": 4200, "total_efficiency_1e-9_per_cm_per_sr": 7100, "lines": [{"frequency_cm-1": 49, "symmetry": "E", "area_percent_of_strongest": null, "kinetic_energy_and_motion": "Hg 49%, Se 38%"}, {"frequency_cm-1": 52, "symmetry": "B", "area_percent_of_strongest": 23, "kinetic_energy_and_motion": "Hg 56%, Se 23%, Ga 21%"}, {"frequency_cm-1": 100, "symmetry": "E", "area_percent_of_strongest": 23, "kinetic_energy_and_motion": "Se 52%, Ga 45%"}, {"frequency_cm-1": 119, "symmetry": "B", "area_percent_of_strongest": 3, "kinetic_energy_and_motion": "Se 62%, Ga 38%"}, {"frequency_cm-1": 140, "symmetry": "A", "area_percent_of_strongest": 100, "kinetic_energy_and_motion": "Se 100%"}, {"frequency_cm-1": 156, "symmetry": "E", "area_percent_of_strongest": 8, "kinetic_energy_and_motion": "Se 77%, Hg 18%"}, {"frequency_cm-1": 174, "symmetry": "B", "area_percent_of_strongest": 2, "kinetic_energy_and_motion": "Se 72%"}, {"frequency_cm-1": 181, "symmetry": "A", "area_percent_of_strongest": 1, "kinetic_energy_and_motion": "Se 100%"}, {"frequency_cm-1": 203, "symmetry": "A", "area_percent_of_strongest": 2, "kinetic_energy_and_motion": "Se 100%; stretches Ga–Se"}, {"frequency_cm-1": 213, "symmetry": "B", "area_percent_of_strongest": "<1", "kinetic_energy_and_motion": "Se 50%, Ga 49%; stretches Ga–Se"}, {"frequency_cm-1": 234, "symmetry": "E", "area_percent_of_strongest": 4, "kinetic_energy_and_motion": "Ga 55%, Se 45%; stretches Ga–Se"}, {"frequency_cm-1": 248, "symmetry": "E", "area_percent_of_strongest": 3, "kinetic_energy_and_motion": "Ga 60%, Se 40%; stretches Ga–Se"}, {"frequency_cm-1": 261, "symmetry": "B", "area_percent_of_strongest": "<1", "kinetic_energy_and_motion": "Ga 56%, Se 44%; stretches Ga–Se"}], "optical_modes_by_where_symmetry_allows_them": {"Raman": "3A", "Raman and infrared": "5B + 5E"}, "mean_electronic_permittivity": 7.6}, "ground_state": {"method": "r²SCAN+rVV10", "program": "dft", "energy_above_hull_meV_per_atom": 0, "magnetic_order": "none"}, "notes_on_the_results": {"notes": ["Its lines under 50 cm⁻¹ aren't counted among the strongest, in the shares or in the efficiencies. They lie close to the laser's own line, and their areas go nearly as the inverse square of an unsure frequency. As calculated, and in percent of the strongest line above 50 cm⁻¹, the area is 60 at 49 cm⁻¹.", "In the vibration at 140 cm⁻¹, with the largest move of an atom taken as 0.1 Å, the first-order changes of length include +0.03 to +0.05 Å for Ga–Se (2.41 to 2.42 Å long) and +0.04 Å for Hg–Se (2.66 Å long).", "For the three strongest lines above 50 cm⁻¹, the sites with at least 15% of the kinetic energy are: Se (100%) in the A line at 140 cm⁻¹; Se (52%) and Ga1 (32%) in the E line at 100 cm⁻¹; Hg (56%), Se (23%) and Ga1 (19%) in the B line at 52 cm⁻¹. An element's sites are numbered in the structure's order.", "With a least direct gap of only 1.41 eV in r²SCAN+rVV10, the Raman strengths are rough, and in our test a gap of 1.2 eV gave ZnO the wrong strongest line. They grow fast as a gap narrows, so any error in the gap shows in them, and a laser of 2.33 eV that is near the real gap, or above it, gives other strengths, by resonance.", "Polar modes are given at their transverse frequencies, with only the Raman area that is scattered within about 15 cm⁻¹ of those. Their longitudinal and oblique waves scatter at other frequencies, up to 274 cm⁻¹, and are left out of the lines, the total and the shares."]}, "run_times": {"this_property": ["r²SCAN+rVV10 finite-difference Γ-point phonons with their ground state (7 atoms, 128 k-points): 3.0 min on 4 vCPUs (Intel Xeon 6975P-C).", "r²SCAN DFPT permittivity and Born charges with their ground state (7 atoms, 128 k-points, further k-points of its own for the field's response): 26 s on 16 vCPUs (AMD EPYC).", "r²SCAN DFPT Raman tensors and χ⁽²⁾ with their ground state (7 atoms, 4×4×4 k-mesh, 10×10×10 k-mesh for the density and further k-points of its own for the field's response): 6.6 min on 16 vCPUs (AMD EPYC).", "Together these used 2.1 vCPU-hours."]}}